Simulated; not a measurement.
{"formula": "CuScSnTe3", "space_group": "Cmcm", "property": "electric field gradients and quadrupole couplings", "method": {"name": "r²SCAN+rVV10", "program": "dft", "known_error": "In our tests on 74 crystals, 83 quadrupole couplings of various elements lay typically 10% from the measured ones, and within 25% four times in five, though small ones can be far off."}, "notes": ["The gradients are for atoms at rest. Vzz is the tensor's principal value of largest size. A coupling is the size of eQVzz/h, for the isotope's tabulated quadrupole moment Q (Stone, IAEA, INDC(NDS)-0833, 2021). A site's number counts its element's sites in the structure's order.", "Spin–orbit coupling is left out, which can move the gradients at and beside Sn and Te. In our tests it moved some heavy elements' by next to nothing, and Bi's in Bi₂Se₃ by over half.", "The remaining notes are on the crystal's structure and ground state.", "r²SCAN+rVV10 puts Cu's and Ag's filled d levels too high, so such a compound's gap is typically 0.6 to 1.1 eV too narrow, and can close.", "With spin–orbit coupling a gap in r²SCAN+rVV10 is usually too narrow, so it needn't be nearer the real one than the gap without."], "values": {"sites": {"Cu": {"Vzz_1e21_V_per_m2": 0.58, "asymmetry": 0.46, "Vzz_axis": "along a", "isotope": "63Cu", "quadrupole_coupling_size_MHz": 3.11, "highest_NQR_line_MHz": 1.61}, "Sc": {"Vzz_1e21_V_per_m2": -1.37, "asymmetry": 0.25, "isotope": "45Sc", "quadrupole_coupling_size_MHz": 7.3, "highest_NQR_line_MHz": 1.56}, "Sn": {"Vzz_1e21_V_per_m2": -4.38, "asymmetry": 0.71}, "Te1": {"Vzz_1e21_V_per_m2": -13.3, "asymmetry": 0.37}, "Te2": {"Vzz_1e21_V_per_m2": 5.17, "asymmetry": 0.38}}}, "structure": {"cell": {"a": 4.147, "b": 14.167, "c": 10.707}, "sites": [["Cu", "4c", 0, 0.4711, 0.25], ["Sc", "4a", 0, 0, 0], ["Sn", "4c", 0, 0.766, 0.25], ["Te", "4c", 0, 0.084, 0.25], ["Te", "8f", 0, 0.3589, 0.0581]], "relaxed_in": "r²SCAN+rVV10", "starting_structure": "a calculated one from the Open Quantum Materials Database"}, "ground_state": {"method": "r²SCAN+rVV10", "program": "dft", "energy_above_hull_meV_per_atom": 46, "magnetic_order": "none"}, "notes_on_the_results": {"notes": ["By Löwdin's projections, Cu's d orbitals hold 9.80 electrons, and dxy + dx²−y² − (dxz + dyz)/2 − dz² is −0.01, with z along the axis of Vzz. These counts move charge from anions to cations, so they compare only between sites with like neighbours, and to about 0.03 electron. A positive imbalance makes Vzz more positive, but uneven p orbitals, which aren't counted, often outweigh it."]}, "run_times": {"this_property": ["r²SCAN+rVV10 single point with electric field gradients (12 atoms, 144 k-points): 36 s on 4 vCPUs (AMD EPYC).", "r²SCAN+rVV10 single point (12 atoms, 144 k-points): 38 s on 4 vCPUs (AMD EPYC).", "Together these used 4.9 vCPU-minutes."]}}